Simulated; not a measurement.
{"material": "amorphous Sb₅₃Se₃₀S₁₁Te₆", "family": "selector and phase-change alloys", "design": {"base": "Sb", "second": "Te", "second_percent": 6, "third": "S", "third_percent": 11, "fourth": "Se", "fourth_percent": 30}, "nominal_atomic_percent": {"S": 11.0, "Sb": 53.0, "Se": 30.0, "Te": 6.0}, "method": "One cell of this glass, which learned potentials quenched from the melt and DFT then relaxed. One cell's values scatter about the glass's. The melts were cooled under a load, which was chosen to bring six trial glasses near their measured densities. So fast a quench leaves more disorder than a real glass has, and the composition may really crystallise or unmix. VASP then calculated the cells in r²SCAN+rVV10 at one k-point, without spin. A cell counts as relaxed if no force is over 0.15 eV/Å. A learned potential proposes how the ions follow a strain or a field, and directions in which it slides are pinned. That can leave one cell's modulus a fifth too high. The moduli are Voigt's averages, an upper bound. Neighbours are counted within 0.4 Å of the sum of their covalent radii but not across four-membered rings, and their means are over the atoms. The mean bond length averages each kind of bond's median. The formation energy is from the elements' crystals and molecules, whose runs had their own cutoff and k-meshes, with no correction. The electrons' responses are plain r²SCAN's. The spectrum is of independent electrons on a finer mesh, with the empty bands raised by HSE06's shift. Tauc's line is fitted where α is 100,000 to 400,000 per cm. The index is at 1550 nm, from that spectrum alone. The index leaves out the defects' absorption, below the Tauc gap or under 0.25 eV in r²SCAN. A nearly gapless cell's index can be a fifth from the others'.", "check_against_measurements": {"summary": "Against measurements on chalcogenide films and glasses, this method's mean error, and its root-mean-square error in a change, were: density 3% low and 4% (32 cases, and 1 with no value); Young's modulus 14% low and 20% (32 cases); index 7% high and 11% (18 cases); dielectric constant κ 4% high and 24% (8 cases, and 2 with no value); Tauc gap 22% low and 29% (27 cases). Over amorphous materials of all sorts, they were 1% high and 2% for 50 bond lengths, and 1% high and 13% for 53 coordination numbers. Between like materials the Tauc gap did no better than predicting no change. There were too few cases to judge dielectric constant κ. No formation energy or thermal conductivity was compared.", "properties": {"density": {"bar": "met", "least_change_taken_as_resolved": "10%"}, "Young's modulus": {"bar": "missed, with an error in a change of 20%, against a bar of 13% and 44% for predicting no change", "least_change_taken_as_resolved": "22%"}, "refractive index": {"bar": "missed, with an error in a change of 11%, against a bar of 3.5% and 22% for predicting no change", "least_change_taken_as_resolved": "13%"}, "mean bond length": {"bar": "missed, with an error in a change of 2.7% among films, against a bar of 2% and 22% for predicting no change", "least_change_taken_as_resolved": "4%"}, "mean coordination number": {"bar": "missed, with an error in a change of 13% (15% among films), against a bar of 10% and 69% for predicting no change", "least_change_taken_as_resolved": "17%"}}, "failed": {"Tauc gap, between like materials": "an error in a change of 29%, against a bar of 9% and 24% for predicting no change"}}, "atoms_in_the_cell": {"S": 11, "Sb": 54, "Se": 31, "Te": 6}, "density_g_per_cm3": 5.334, "youngs_modulus_gpa": 19.089, "mean_coordination": 2.745, "mean_bond_length_angstrom": 2.725, "formation_energy_ev_per_atom": -0.088, "refractive_index": 4.114, "tauc_gap_ev": 0.803, "bulk_modulus_gpa": 15.702, "shear_modulus_gpa": 7.357, "hse06_gap_between_levels_at_gamma_ev": 0.96, "failures": ["It gave no response to a field. Its Born charges missed their sum rule by over 0.1 e an atom, as a stalled run's can, and it is left out."], "structure_from_the_learned_potential": {"cubic_cell_side_angstrom": 14.593, "positions_angstrom": {"S": [[4.176, 3.934, 7.238], [1.044, 5.23, 6.491], [13.156, 10.651, 3.018], [7.479, 11.175, 1.016], [3.414, 1.895, 12.883], [13.41, 7.01, 7.875], [3.169, 4.213, 3.643], [6.535, 9.978, 10.326], [5.667, 3.63, 10.336], [8.473, 12.322, 12.274], [11.94, 10.086, 6.18]], "Sb": [[4.047, 10.316, 10.646], [13.785, 11.465, 5.409], [11.131, 13.94, 4.403], [9.541, 12.481, 0.839], [9.191, 5.718, 3.15], [12.399, 6.917, 11.933], [11.602, 8.926, 3.9], [7.28, 2.119, 6.629], [6.942, 10.617, 13.182], [3.418, 5.697, 5.693], [0.825, 2.947, 7.46], [8.209, 8.403, 2.431], [12.621, 5.32, 6.171], [3.63, 7.604, 9.461], [3.182, 11.335, 4.52], [3.658, 12.284, 14.178], [6.476, 4.821, 7.534], [12.595, 1.636, 0.847], [7.634, 4.689, 0.902], [10.45, 10.559, 11.347], [0.733, 5.453, 0.271], [7.248, 12.304, 9.799], [4.542, 14.345, 6.813], [12.567, 12.56, 11.344], [10.573, 8.38, 0.799], [9.877, 0.851, 12.227], [0.956, 9.979, 12.304], [13.296, 14.523, 8.058], [10.06, 4.618, 13.967], [8.586, 8.173, 13.061], [5.08, 9.438, 3.459], [0.753, 9.036, 2.744], [5.787, 8.315, 6.052], [3.616, 9.47, 13.386], [9.528, 3.577, 9.581], [7.497, 6.862, 10.647], [2.13, 13.952, 10.889], [2.85, 4.154, 12.035], [7.664, 4.195, 11.735], [11.714, 5.64, 1.609], [2.803, 0.555, 1.958], [9.77, 1.831, 3.676], [3.716, 1.809, 4.341], [11.149, 7.939, 8.282], [14.313, 5.544, 10.221], [0.584, 3.941, 3.636], [6.552, 7.29, 0.315], [1.929, 11.978, 8.654], [4.574, 2.353, 0.481], [6.988, 0.158, 2.467], [7.421, 11.782, 4.997], [5.941, 1.234, 10.801], [10.857, 13.982, 9.574], [9.757, 11.499, 8.614]], "Se": [[6.37, 0.527, 14.579], [11.736, 14.04, 13.347], [11.39, 2.638, 11.132], [12.683, 14.028, 2.151], [3.937, 0.867, 9.154], [0.934, 2.649, 1.398], [12.058, 3.142, 3.023], [12.898, 3.228, 7.995], [6.196, 2.47, 3.467], [1.529, 7.285, 11.001], [14.463, 0.752, 10.194], [13.897, 11.915, 8.43], [8.011, 1.139, 9.063], [6.41, 5.914, 5.056], [9.902, 2.063, 0.163], [10.195, 6.248, 6.456], [9.861, 11.835, 3.385], [10.49, 6.189, 10.185], [9.8, 2.571, 6.161], [1.85, 11.436, 2.285], [3.235, 5.536, 14.222], [0.565, 1.792, 5.07], [13.405, 7.077, 3.964], [0.173, 4.05, 12.675], [4.829, 13.575, 3.279], [5.003, 6.783, 11.494], [1.978, 13.866, 6.775], [8.606, 13.715, 6.116], [11.307, 10.74, 14.584], [4.682, 12.968, 11.877], [12.712, 9.088, 10.575]], "Te": [[1.288, 9.458, 5.675], [5.404, 11.665, 7.337], [3.304, 7.462, 2.643], [14.322, 8.288, 14.294], [8.389, 9.363, 6.188], [0.9, 12.668, 13.456]]}}, "structure_relaxed_by_dft": {"cubic_cell_side_angstrom": 14.67, "positions_angstrom": {"S": [[4.262, 3.887, 7.165], [1.081, 5.237, 6.499], [13.196, 10.661, 3.208], [7.647, 11.166, 0.934], [3.608, 1.984, 12.947], [13.482, 6.985, 7.93], [3.104, 4.13, 3.593], [6.675, 10.095, 10.358], [5.697, 3.765, 10.201], [8.525, 12.36, 12.336], [12.114, 10.179, 6.446]], "Sb": [[4.184, 10.413, 10.564], [13.907, 11.47, 5.547], [11.168, 13.876, 4.408], [9.784, 12.421, 0.775], [9.249, 5.732, 3.136], [12.735, 7.032, 12.134], [11.593, 8.962, 4.093], [7.363, 2.063, 6.587], [7.025, 10.581, 13.223], [3.436, 5.658, 5.624], [0.906, 2.956, 7.439], [8.365, 8.447, 2.356], [12.681, 5.295, 6.196], [3.786, 7.675, 9.477], [3.245, 11.3, 4.615], [3.765, 12.32, 14.285], [6.553, 4.786, 7.463], [12.479, 1.607, 0.782], [7.506, 4.776, 1.0], [10.498, 10.62, 11.362], [0.749, 5.587, 0.329], [7.321, 12.445, 9.868], [4.482, 14.38, 6.789], [12.611, 12.678, 11.347], [10.976, 8.433, 1.173], [9.871, 0.855, 12.058], [0.888, 10.689, 12.054], [13.526, 0.023, 8.191], [9.901, 4.579, 14.077], [8.669, 8.127, 13.12], [5.14, 9.425, 3.418], [0.714, 9.041, 2.844], [5.826, 8.254, 6.013], [3.348, 9.609, 13.223], [9.679, 3.85, 9.65], [7.425, 6.985, 10.772], [2.223, 14.151, 11.058], [2.865, 4.225, 12.188], [7.637, 4.277, 11.705], [11.723, 5.51, 1.481], [2.682, 0.483, 2.004], [9.837, 1.727, 3.734], [3.597, 1.714, 4.408], [11.204, 7.929, 8.364], [14.554, 5.78, 10.184], [0.546, 3.892, 3.532], [6.587, 7.436, 0.306], [1.765, 11.833, 9.32], [4.543, 2.312, 0.612], [6.976, 0.186, 2.566], [7.403, 11.774, 5.086], [5.902, 1.359, 10.728], [10.944, 14.106, 9.544], [9.805, 11.616, 8.636]], "Se": [[6.266, 0.421, 0.092], [11.677, 14.215, 13.316], [11.415, 2.795, 11.276], [12.56, 14.031, 2.018], [3.862, 0.835, 9.178], [0.811, 2.408, 1.418], [12.032, 3.087, 3.024], [13.119, 3.275, 8.19], [6.065, 2.47, 3.463], [1.413, 7.911, 10.497], [14.538, 0.756, 10.421], [13.875, 12.087, 8.613], [7.905, 1.093, 8.995], [6.431, 5.875, 4.964], [9.81, 2.047, 0.163], [10.297, 6.264, 6.484], [9.889, 11.841, 3.358], [10.513, 6.275, 10.348], [9.927, 2.445, 6.219], [1.88, 11.437, 2.406], [3.302, 5.537, 14.386], [0.535, 1.787, 5.073], [13.419, 7.09, 4.101], [0.213, 4.211, 12.812], [4.904, 13.618, 3.528], [4.947, 6.902, 11.688], [2.028, 13.862, 6.609], [8.765, 13.663, 6.13], [11.441, 10.657, 14.482], [4.77, 13.084, 11.993], [12.753, 9.128, 10.599]], "Te": [[1.325, 9.36, 5.689], [5.495, 11.744, 7.372], [3.281, 7.442, 2.721], [14.653, 8.186, 14.133], [8.404, 9.341, 6.299], [1.056, 13.092, 13.727]]}}, "run_times": ["melt and quench on a learned NEP in LAMMPS, and an anneal on PET-MAD-S 1.6, 6 runs (98 to 102 atoms): 738 to 1,256 s each on 4 vCPUs (AMD EPYC, Intel Xeon).", "r²SCAN+rVV10 relaxation in VASP, 5 runs (98 to 102 atoms): 773 to 2,023 s each on 16 vCPUs (AMD EPYC, Intel Xeon).", "r²SCAN response to a field in VASP, 4 runs (98 to 102 atoms): 3,424 to 5,054 s each on 16 vCPUs (AMD EPYC, Intel Xeon).", "r²SCAN+rVV10 force constants in VASP, 3 runs (98 to 102 atoms): 707 to 1,087 s each on 16 vCPUs (AMD EPYC, Intel Xeon).", "r²SCAN+rVV10 elastic constants in VASP, 5 runs (98 to 102 atoms): 840 to 2,358 s each on 16 vCPUs (AMD EPYC, Intel Xeon).", "HSE06 levels in VASP, 4 runs (98 to 102 atoms): 191 to 313 s each on 16 vCPUs (AMD EPYC).", "r²SCAN optical spectrum in VASP, 4 runs (98 to 102 atoms): 622 to 693 s each on 16 vCPUs (AMD EPYC, Intel Xeon)."]}